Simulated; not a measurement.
{"formula": "C13H8Cu2N3O4", "space_group": "Cc", "property": "surface energy and band edges", "of": {"face": "(1 1 -1)", "terminations": ["H (out of HO), with CH (out of CuC3H3O) at 0.52 Å, half a plane of C2N2 at 0.82 Å, O (out of H2O) at 1.25 Å, CuC2 at 1.51 Å, 2 H (out of 3 H) at 1.75 Å and C2H2 at 1.90 Å beneath it as cut", "H (out of 3 H), with 2 H (out of H2O) at 0.57 Å, H at 0.76 Å, half a plane of C2N2 at 0.96 Å, CuC2H2O (out of CuC3H3O) at 1.34 Å, C at 1.51 Å, O (out of HO) at 1.72 Å and C2N at 1.88 Å beneath it as cut"]}, "method": {"name": "r²SCAN+rVV10 on a slab", "program": "dft"}, "notes": ["The cut isn't flat, but goes round some atoms.", "The cut breaks 2.1 Cu–N (1.84 to 2.00 Å) and 1.4 Cu–O (2.22 Å) bonds per nm², for the two new faces together.", "The slab's two sides differ, so its energy and stress are their means, and any pair of numbers is in the order of the terminations.", "The slab is bare and stoichiometric. A learned potential (PET-OMat) chose its cut.", "The remaining notes are on the crystal's structure and ground state.", "r²SCAN binds monovalent Cu in oxides too weakly against divalent Cu and the metal, by about 0.1 eV for each Cu atom in our test against measurement. So it makes Cu₂O unstable against CuO and Cu, though the real one is stable.", "Without a U, the gap in r²SCAN+rVV10 of a compound with moments on an open d shell can be several times too narrow.", "r²SCAN+rVV10 can choose the wrong magnetic order, or give one to a crystal that really has none."], "caution": "Some of these results are doubtful; see the notes after them.", "values": {"mean_surface_energy_J_per_m2": null, "ionisation_energy_eV": null, "electron_affinity_eV": null}, "structure": {"cell": {"a": 4.783, "b": 25.173, "c": 10.656, "beta": 95.97}, "sites": [["Cu", "4a", 0, 0.1131, 0], ["Cu", "4a", 0.0248, 0.131, 0.535], ["C", "4a", 0.046, 0.1895, 0.2112], ["C", "4a", 0.1079, 0.4353, 0.3077], ["C", "4a", 0.1103, 0.4763, 0.7248], ["C", "4a", 0.1331, 0.236, 0.2731], ["C", "4a", 0.1423, 0.3716, 0.0112], ["C", "4a", 0.3355, 0.2675, 0.225], ["C", "4a", 0.351, 0.2034, 0.0601], ["C", "4a", 0.3547, 0.4671, 0.8041], ["C", "4a", 0.4343, 0.3188, 0.2868], ["C", "4a", 0.4485, 0.2501, 0.1169], ["C", "4a", 0.4621, 0.4929, 0.3837], ["C", "4a", 0.4847, 0.026, 0.7279], ["C", "4a", 0.4878, 0.067, 0.1388], ["O", "4a", 0.1093, 0.1536, 0.7368], ["O", "4a", 0.1387, 0.3951, 0.6139], ["O", "4a", 0.2301, 0.0606, 0.0981], ["O", "4a", 0.3297, 0.33, 0.3887], ["N", "4a", 0.1516, 0.174, 0.106], ["N", "4a", 0.3432, 0.4446, 0.3847], ["N", "4a", 0.3976, 0.1276, 0.507], ["H", "4a", 0.016, 0.3961, 0.3109], ["H", "4a", 0.0405, 0.2477, 0.3571], ["H", "4a", 0.1146, 0.2276, 0.579], ["H", "4a", 0.1486, 0.0012, 0.9486], ["H", "4a", 0.2931, 0.035, 0.6684], ["H", "4a", 0.437, 0.1881, 0.9773], ["H", "4a", 0.3853, 0.3357, 0.744], ["H", "4a", 0.4602, 0.4291, 0.8044]], "relaxed_in": "r²SCAN+rVV10", "starting_structure": "a measured one from the Crystallography Open Database", "slab": {"atoms": 300, "thickness_A": 22.2, "surface_cell": {"a": 11.22, "b": 12.81, "gamma": 93.5}}}, "ground_state": {"method": "r²SCAN+rVV10", "program": "dft", "energy_above_hull_meV_per_atom": 252, "magnetic_order": "antiferromagnetic", "kind_of_order_is_decided_in_this_method": false}, "notes_on_the_results": {"notes": ["Those differ slightly, which adds to the error of any difference between the runs, and can by itself fail a check.", "As cut, the slab has an electric field inside, from a polar cut or from charge that passes between its sides, and it wasn't relaxed. Another termination of this face needn't have one. Such a field tilts a slab's levels, and makes its energy depend on its thickness. So its figures are unreliable, and none is given as a value.", "The remaining notes are on the crystal's structure and ground state.", "The magnetic order is undecided, since the lowest states are too close to rank with confidence."], "on_the_method": {"known_error": "None applies, since it gives no value."}}, "run_times": {"this_property": ["The learned potential PET-OMat, first guess at the structure, which DFT may not use (60 atoms): 29 s on 4 vCPUs (AMD EPYC).", "The learned potential PET-OMat, screening and relaxations of candidate slabs, 10 runs: from 10 s (at most 96 atoms) to 23 min (at most 200 atoms, 9 faces) on 16 vCPUs, summing to 61 min.", "r²SCAN+rVV10 single point, 21 runs (spin-polarised): from 41 s (60 atoms, 20 k-points) to 30 min (120 atoms, 60 k-points, cell with vacuum) on 16 vCPUs (Intel Xeon), summing to 3.8 h.", "r²SCAN+rVV10 single point, 3 runs (300 atoms, spin-polarised, cell with vacuum): from 24 min (25 k-points) to 44 min (24 k-points) on 32 vCPUs (Intel Xeon), summing to 92 min.", "r²SCAN+rVV10 single point, 2 runs (spin-polarised, cell with vacuum): 63 min (180 atoms, 48 k-points) and 5.6 h (300 atoms, 25 k-points) on 32 vCPUs (Intel Xeon).", "r²SCAN+rVV10 single point, with its SCF unconverged, 2 runs (300 atoms, 4 k-points, spin-polarised, cell with vacuum): 60 min to 2.8 h each on 32 vCPUs (Intel Xeon).", "r²SCAN+rVV10 single point, out of memory (300 atoms, 4 k-points, spin-polarised, cell with vacuum): 2 s on 32 vCPUs (Intel Xeon).", "r²SCAN+rVV10 single point with band energies (60 atoms, 15 k-points, bands at 1 k-point, spin-polarised): 43 s on 16 vCPUs (Intel Xeon).", "HSE06 single point with band energies (60 atoms, 15 k-points, bands at 1 k-point, spin-polarised): 2.0 min on 32 vCPUs (Intel Xeon).", "Together these used 462 vCPU-hours.", "These runs were for 9 cuts of its faces together."]}}